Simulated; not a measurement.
{"formula": "LaYCuGa", "space_group": "F-43m", "property": "Bader charges", "method": {"name": "r²SCAN, with Bader's analysis of the density", "program": "our DFT code", "known_error": "In our tests on over 100 crystals, our DFT code's and VASP's mean charges of an element differed by 0.01 e in the median, and by about 0.3 e at most, in perchlorates, where our DFT code's match a calculation with all the electrons."}, "notes": ["A Bader charge is not an oxidation state: in a salt it's usually smaller, and in an alloy it also counts how the atoms share the space.", "Our own script averages the atoms' charges, and gives any maximum of the density on a bond between two like atoms of a non-metal or metalloid to those atoms.", "Electrons between the atoms, as in an electride, count as an atom's unless the density has a maximum there."], "values": {"mean_charges_e": {"La": 1.23, "Y": 1.53, "Cu": -1.12, "Ga": -1.64}, "mean_basin_volumes_Å3": {"La": 23.6, "Y": 17.9, "Cu": 24.6, "Ga": 30.1}}, "structure": {"cell": {"a": 7.274}, "sites": [["La", "4a", 0, 0, 0], ["Y", "4b", 0.5, 0.5, 0.5], ["Cu", "4c", 0.25, 0.25, 0.25], ["Ga", "4d", 0.75, 0.75, 0.75]], "relaxed_in": "r²SCAN", "starting_structure": "a calculated one from the Alexandria database"}, "ground_state": {"method": "r²SCAN", "program": "our DFT code", "energy_above_hull_meV_per_atom": 86, "magnetic_order": "none"}, "run_times": {"this_property": ["Our DFT code, r²SCAN single point with Bader charges (4 atoms, 13×13×13 k-mesh): 13 s on 4 vCPUs (AMD EPYC)."]}}